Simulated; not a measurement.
{"formula": "Ca3MoO6", "space_group": "C2/m", "property": "Seebeck coefficient against doping and temperature", "of": {"carriers": "holes"}, "method": {"name": "Boltzmann equation at a constant relaxation time, on r²SCAN's bands with spin–orbit coupling", "program": "The DFT code and BoltzTraP2 26.3.1", "known_error": "In our only tests with gaps over 1 eV in r²SCAN, on three oxides and TiCoSb, whose gaps reach 2.2 eV, it fell short of all 14 measured coefficients, typically by a third."}, "notes": ["BoltzTraP2 interpolated the bands from 292 k-points that symmetry leaves distinct, and misses further points near the edges by about 1 meV.", "Each mass is that of one parabolic band with as many holes and the same conductivity or Seebeck coefficient.", "The values without an axis are for grains of all orientations side by side. In so low a symmetry the axes are the conductivity's principal ones, which are found anew at each doping and temperature.", "While one sign of carrier conducts, the coefficient depends on how the relaxation time changes with energy, and not on its length. The second set of values has scattering in proportion to the density of states, which in doped crystals missed measurements by more, nearly always falling short, and sometimes had the wrong sign.", "Doping only moves the Fermi level in the static crystal's bands, which is crude at 10²¹ per cm³. Phonon drag and polarons are left out, and whether the crystal can be so doped or so heated isn't calculated.", "The remaining notes are on the crystal's structure and ground state.", "The gap in r²SCAN is typically 20 to 30% too narrow, by our tests."], "caution": "Some of these results are doubtful; see the notes after them.", "structure": {"cell": {"a": 9.689, "b": 5.7, "c": 5.658, "beta": 123.59}, "sites": [["Ca", "2a", 0, 0, 0], ["Ca", "4i", 0.2466, 0, 0.7164], ["Mo", "2d", 0, 0.5, 0.5], ["O", "4i", 0.2816, 0, 0.1576], ["O", "8j", 0.0704, 0.2651, 0.3455]], "relaxed_in": "r²SCAN", "starting_structure": "a calculated one from the Alexandria database"}, "values": {"net_doping_per_cm3": [1e+18, 1e+19, 1e+20, 1e+21], "seebeck_coefficient_microvolt_per_K": {"300 K": [815, 617, 418, 221], "600 K": [865, 667, 469, 270], "900 K": [896, 698, 500, 301]}, "seebeck_coefficient_with_scattering_by_density_of_states_microvolt_per_K": {"300 K": [799, 601, 403, 208], "600 K": [859, 661, 463, 265], "900 K": [894, 696, 497, 299]}, "seebeck_coefficient_by_axis_microvolt_per_K": {"best conducting": {"300 K": [823, 625, 426, 228], "600 K": [866, 667, 469, 269], "900 K": [893, 695, 497, 298]}, "second": {"300 K": [807, 608, 410, 212], "600 K": [864, 665, 467, 269], "900 K": [895, 697, 498, 300]}, "third": {"300 K": [815, 617, 418, 222], "600 K": [867, 669, 471, 272], "900 K": [904, 706, 507, 309]}}, "conductivity_over_relaxation_time_1e18_per_ohm_m_s": {"300 K": [0.0041, 0.041, 0.41, 4.0], "600 K": [0.0033, 0.033, 0.33, 3.2], "900 K": [0.0028, 0.028, 0.28, 2.7]}, "conductivity_over_relaxation_time_by_axis_1e18_per_ohm_m_s": {"best conducting": {"300 K": [0.0049, 0.049, 0.49, 4.8], "600 K": [0.0041, 0.041, 0.41, 4.0], "900 K": [0.0034, 0.034, 0.34, 3.3]}, "second": {"300 K": [0.0044, 0.044, 0.44, 4.1], "600 K": [0.0034, 0.034, 0.34, 3.3], "900 K": [0.0028, 0.028, 0.28, 2.8]}, "third": {"300 K": [0.003, 0.03, 0.3, 2.9], "600 K": [0.0025, 0.025, 0.25, 2.4], "900 K": [0.0021, 0.021, 0.21, 2.1]}}, "fermi_level_below_the_valence_band_top_eV": {"300 K": [-0.19, -0.13, -0.07, -0.01], "600 K": [-0.43, -0.31, -0.19, -0.06], "900 K": [-0.68, -0.5, -0.32, -0.14]}, "conductivity_mass_in_electron_masses": {"300 K": [6.9, 6.9, 6.9, 7.1], "600 K": [8.5, 8.5, 8.5, 8.7], "900 K": [10, 10, 10, 10]}, "seebeck_mass_in_electron_masses": {"300 K": [12, 12, 12, 11], "600 K": [8.9, 8.9, 8.9, 8.6], "900 K": [7.6, 7.6, 7.6, 7.4]}, "highest_power_factor_over_relaxation_time_1e10_W_per_m_K2_s": {"300 K": 19, "600 K": 23, "900 K": 25}, "doping_at_that_power_factor_per_cm3": {"300 K": 1e+21, "600 K": 1e+21, "900 K": 1e+21}, "seebeck_coefficient_at_that_power_factor_microvolt_per_K": {"300 K": 221, "600 K": 270, "900 K": 301}, "gap_of_these_bands_eV": 2.71}, "ground_state": {"method": "r²SCAN", "program": "dft", "energy_above_hull_meV_per_atom": 44, "magnetic_order": "none"}, "notes_on_the_results": {"notes": ["The holes are so heavy that they may hop rather than move in bands, which the calculation assumes.", "The bands have a gap of 2.71 eV, against a gap of 2.71 eV without spin–orbit coupling.", "Within 0.3 eV of their top, the valence bands have maxima at a point near k = (0.68, 0.25, −0.01) (one valley), at a point near k = (0.26, 0, −0.52) (2 valleys, 0.09 eV lower), at Γ (one valley, 0.11 eV lower), at the zone-boundary point k = (1, 0, −0.5) (one valley, 0.12 eV lower) and further off at other points. Here k is in the reciprocal axes of the conventional cell. Valleys with a barrier of under 15 meV between them count as one.", "The highest power factor is sought among the dopings of 10¹⁷ to 10²¹ per cm³ that give the coefficient the carriers' own sign, and leave the Fermi level within 0.5 eV of the gap. At 300, 600 and 900 K it is still rising at one of those limits.", "The remaining notes are on the crystal's structure and ground state.", "The crystal lies 44 meV per atom above another structure of this formula, one from Alexandria in space group R-3."]}, "run_times": {"this_property": ["r²SCAN+SOC single point with band energies, 2 runs (10 atoms, 4×4×4 k-mesh): 18 s (bands at 88 k-points) and 53 s (bands at 240 k-points) on 16 vCPUs (Intel Xeon).", "BoltzTraP2, band interpolation and Boltzmann transport (10 atoms, 11 bands, 292 irreducible k-points): 6 s on 4 vCPUs (Intel Xeon).", "BoltzTraP2, band interpolation and search for valleys (10 atoms, 11 bands, 292 irreducible k-points): 2 s on 4 vCPUs (Intel Xeon).", "Together these used 19 vCPU-minutes."]}}